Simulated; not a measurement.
{"formula": "Co3Al2Si3O12", "space_group": "Ia-3d", "property": "Bader charges", "method": {"name": "r²SCAN+U (U = 2.3 eV on Co), with Bader's analysis of the density", "program": "our DFT code", "known_error": "In our tests on over 100 crystals, our DFT code's and VASP's mean charges of an element differed by 0.01 e in the median, and by about 0.3 e at most, in perchlorates, where our DFT code's match a calculation with all the electrons."}, "notes": ["A Bader charge is not an oxidation state: in a salt it's usually smaller, and in an alloy it also counts how the atoms share the space.", "Our own script averages the atoms' charges, and gives any maximum of the density on a bond between two like atoms of a non-metal or metalloid to those atoms.", "The remaining notes are on the crystal's structure and ground state.", "In our tests on oxides, the gap in r²SCAN with a U missed measured ones by 0.5 eV on average, and was about as often too wide as too narrow.", "r²SCAN+U can choose the wrong magnetic order, or give one to a crystal that really has none."], "structure": {"cell": {"a": 11.456}, "sites": [["Co", "24c", 0.125, 0, 0.25], ["Al", "16a", 0, 0, 0], ["Si", "24d", 0.375, 0, 0.25], ["O", "96h", 0.0339, 0.0514, 0.6528]], "relaxed_in": "r²SCAN+U (U = 2.3 eV on Co)", "starting_structure": "a measured one from the Crystallography Open Database"}, "values": {"mean_charges_e": {"Co": 1.46, "Al": 2.61, "Si": 3.31, "O": -1.63}, "mean_basin_volumes_Å3": {"Co": 9.3, "Al": 3.1, "Si": 2.8, "O": 12.1}}, "ground_state": {"method": "r²SCAN+U", "program": "our DFT code", "energy_above_hull_meV_per_atom": 13, "magnetic_order": "antiferromagnetic"}, "run_times": {"this_property": ["Our DFT code, r²SCAN+U single point with Bader charges (80 atoms, 4×4×4 k-mesh, spin-polarised): 2.1 min on 16 vCPUs (AMD EPYC)."]}}